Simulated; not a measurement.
{"formula": "CsPbCo2Br8", "space_group": "R-3", "property": "relaxed structure and formation energy", "method": {"name": "r²SCAN+U+rVV10 (U = 2.3 eV on Co)", "program": "dft", "known_error": "On oxides and halides with a U in our tests, it missed measured formation enthalpies by 0.03 eV per atom and volumes by 2% on average. Its competing phases and elements may have used any of our builds. Put on one zero, their energies agreed within 0.13 meV per atom in nine of ten, but about one magnetic run in fifty ended in another state."}, "notes": ["A learned potential took the relaxation's first steps, and DFT finished it. No distortion of lower symmetry was looked for, except any that an order of spins or orbitals brings, so the crystal may be unstable against one.", "The values with spin–orbit coupling rest on a further run, with no atom moved and the spins started along c. All the others leave it out. In our tests on four compounds of Pb, formation energies lay 0.12 eV per atom below measured enthalpies on average without the coupling, and 0.03 below with it.", "The hull is built from a list of measured and predicted phases of these elements, in the same method. Most of those were relaxed by a learned potential and then loosely by DFT, which in a few left the potential's cell as it was.", "The energies of the metals with a U, and of O₂, F₂ and Cl₂, each have a shift that is fitted to measured formation enthalpies.", "The states at the Fermi level are averaged over about 0.1 eV.", "A label such as Br1 counts that element's sites, in the structure's order.", "The formation energy is relative to bcc Cs, fcc Pb, Co's fitted energy and solid Br₂.", "Our list of phases has no other structure of this formula, so none was compared.", "r²SCAN+U+rVV10 can choose the wrong magnetic order, or give one to a crystal that really has none."], "caution": "Some of these results are doubtful; see the notes after them.", "values": {"formation_energy_eV_per_atom": -0.888, "energy_above_hull_meV_per_atom": 85, "band_gap_eV": 0.0, "states_at_fermi_level_per_eV_per_atom": 0.59, "unenhanced_sommerfeld_coefficient_mJ_per_K2_per_mol_of_atoms": 1.38, "density_g_per_cm3": 4.7, "volume_Å3_per_atom": 32.28, "magnetic_order": "ferromagnetic", "kind_of_order_is_decided_in_this_method": false, "net_moment_μB_per_formula_unit": 5.32, "formation_energy_with_spin_orbit_eV_per_atom": -0.866, "band_gap_with_spin_orbit_eV": 0.0, "states_at_fermi_level_with_spin_orbit_per_eV_per_atom": 0.6, "dimensions_of_bonding": 3, "is_polar": false, "nearest_neighbours_Å": {"Co–Br": 2.35, "Pb–Br": 2.9, "Cs–Br": 3.83}, "neighbours": {"Cs": "12 Br (6 at 3.83 and 6 at 3.92 Å) [CsBr₁₂ cuboctahedron]", "Pb": "6 Br at 2.90 Å [PbBr₆ octahedron]", "Co": "4 Br (1 at 2.35 and 3 at 2.42 Å) [CoBr₄ tetrahedron]", "Br1": "1 Co at 2.35 Å and 3 Cs at 3.92 Å", "Br2": "1 Co at 2.42 Å, 1 Pb at 2.90 Å (Co–Br–Pb 120°) and 1 Cs at 3.83 Å"}, "lowest_mixture_of_other_formulas": [{"formula": "CoBr2", "space_group": "P-3m1", "share_of_atoms": 0.458, "formation_energy_eV_per_atom": -0.679, "structure_is_from": "the Materials Project"}, {"formula": "CsPb2Br5", "space_group": "I4/mcm", "share_of_atoms": 0.333, "formation_energy_eV_per_atom": -1.345, "structure_is_from": "the Materials Project"}, {"formula": "CsBr4", "space_group": "P2_1/c", "share_of_atoms": 0.139, "formation_energy_eV_per_atom": -0.894, "structure_is_by_analogy": true}, {"formula": "CsCoBr3", "space_group": "P6_3/mmc", "share_of_atoms": 0.069, "formation_energy_eV_per_atom": -1.277, "structure_is_by_analogy": true}], "energy_above_that_mixture_meV_per_atom": 85}, "structure": {"cell": {"a": 6.788, "c": 29.12}, "sites": [["Cs", "3a", 0, 0, 0], ["Pb", "3b", 0, 0, 0.5], ["Co", "6c", 0, 0, 0.2504], ["Br", "6c", 0, 0, 0.3312], ["Br", "18f", -0.0157, 0.3416, 0.4425]], "relaxed_in": "r²SCAN+U+rVV10 (U = 2.3 eV on Co)", "before_relaxation": {"source": "a calculated one from the Alexandria database", "space_group": "R-3", "cell": {"a": 6.999, "c": 30.73}, "sites": [["Cs", "3a", 0, 0, 0], ["Pb", "3b", 0, 0, 0.5], ["Co", "6c", 0, 0, 0.2499], ["Br", "6c", 0, 0, 0.3255], ["Br", "18f", 0.0027, 0.3566, 0.4416]]}}, "notes_on_the_results": {"notes": ["Another state ties with parallel spins, which are shown by convention.", "Through its 6 Br, Pb shares corners with 6 Co. Through its 4 Br, Co shares corners with 3 Pb. That count leaves out Cs.", "The magnetic order is undecided, since the lowest states are too close to rank with confidence.", "Occupations of the d shells' natural orbitals, out of 1 for each spin, with U = 2.3 eV on Co: Co, majority 1.00 × 2, 0.99 × 3 and minority 0.99 × 2, 0.15, 0.12 × 2.", "The electrons with a U may settle in several states, and this is the lowest that a search found in this cell.", "Its Fermi level lies about 0.2 eV below a gap of about 2.5 eV, with 1 hole between them for every 12 atoms.", "The crystal comes out as a metal with its U, which suits insulators: a U favours moments, and an order of charges or orbitals that would open a gap can be missed."]}, "run_times": {"relaxation_and_ground_state": ["The learned potential PET-OMat, first guess at the structure, which DFT may not use (12 atoms): 8 s on 4 vCPUs (AMD EPYC).", "r²SCAN+U+rVV10 single point, 6 runs (12 atoms, spin-polarised): from 7 s (16 k-points, light settings) to 51 s (32 k-points) on 4 vCPUs, summing to 2.8 min.", "r²SCAN+U+rVV10 single point, 17 runs (spin-polarised): from 10 s (12 atoms, 128 k-points, light settings) to 1.8 min (48 atoms, 32 k-points, light settings) on 16 vCPUs, summing to 9.7 min.", "r²SCAN+U+rVV10 search for the lowest filling of the orbitals, 2 runs (12 atoms, 16 k-points, spin-polarised, light settings): 50 s to 9.2 min each on 4 vCPUs (Intel Xeon).", "r²SCAN+U+rVV10 relaxation, 2 runs (spin-polarised): 40 s (12 atoms, 81 k-points, 7 steps) and 57 s (24 atoms, 54 k-points, 4 steps) on 16 vCPUs (Intel Xeon).", "r²SCAN+U+rVV10 single point (12 atoms, 81 k-points, light settings): 64 s on 4 vCPUs (Intel Xeon).", "r²SCAN+U+rVV10 single point with band energies, 2 runs (12 atoms, 256 k-points, spin-polarised): 24 s (bands at 138 k-points) and 30 s (bands at 41 k-points) on 16 vCPUs.", "r²SCAN+U+rVV10 single point with density of states (12 atoms, 49 k-points, 392-point k-mesh for the density of states, spin-polarised): 11 s on 16 vCPUs (AMD EPYC).", "r²SCAN+U+rVV10+SOC single point with density of states (12 atoms, 49 k-points, 392-point k-mesh for the density of states): 54 s on 16 vCPUs (Intel Xeon).", "Together these used 4.5 vCPU-hours."]}}